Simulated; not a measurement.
{"formula": "Ta2RhAu", "space_group": "P4/mmm", "property": "plasma frequency and Fermi velocity", "method": {"name": "r²SCAN", "program": "The DFT code and BoltzTraP2 26.3.1", "known_error": "In our tests on 28 metals, its plasma frequencies missed the measured ones by 13% in the median and were mostly too high, most of all in the magnets Fe and FeSn, at 1.7 and 2.6 times the measured."}, "notes": ["BoltzTraP2 interpolated the bands from 288 irreducible k-points. The sums over the Fermi surface are at 300 K, without spin–orbit coupling. The plasma frequency is Drude's, unscreened. All electrons are taken to have one mean free path λ, which isn't calculated. Correlations that make electrons heavier are left out."], "structure": {"cell": {"a": 2.841, "c": 8.141}, "sites": [["Ta", "2g", 0, 0, 0.2345], ["Rh", "1c", 0.5, 0.5, 0], ["Au", "1d", 0.5, 0.5, 0.5]], "relaxed_in": "r²SCAN", "starting_structure": "a calculated one from the Alexandria database"}, "values": {"plasma_frequency_eV": 6.12, "rms_fermi_velocity_1e5_m_per_s": 5.32, "resistivity_times_mean_free_path_1e-16_ohm_m2": 7.45, "lowest_plasma_frequency_eV": 5.09, "highest_plasma_frequency_eV": 6.58, "resistivity_times_mean_free_path_along_best_axis_1e-16_ohm_m2": 6.36, "resistivity_times_mean_free_path_along_worst_axis_1e-16_ohm_m2": 11.3}, "ground_state": {"method": "r²SCAN", "program": "dft", "energy_above_hull_meV_per_atom": 72, "magnetic_order": "none"}, "notes_on_the_results": {"notes": ["The plasma frequency is 6.58 eV in the ab plane and 5.09 along c, with a root mean square of 6.12. On their own k-mesh, these sums have 0.83 states per eV and atom at the Fermi level.", "The resistivity times λ is 6.36 × 10⁻¹⁶ Ω m² in the ab plane and 11.3 along c, with a harmonic mean of 7.45."]}, "run_times": {"this_property": ["r²SCAN single point with band energies, 3 runs (4 atoms, 726 k-points): from 7 s (bands at 115 k-points) to 13 s (bands at 320 k-points) on 4 vCPUs (Intel Xeon), summing to 28 s.", "BoltzTraP2, band interpolation and Boltzmann transport, 2 runs (4 atoms, 5 bands): 13 s (115 irreducible k-points) and 14 s (288 irreducible k-points) on 4 vCPUs (Intel Xeon).", "Together these used 3.7 vCPU-minutes."]}}